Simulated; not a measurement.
{"formula": "La2OS2", "space_group": "Pnma", "property": "electronic permittivity and Born charges", "method": {"name": "HSE06 perturbation theory, with the ions held, on the structure from r²SCAN", "program": "dft", "known_error": "In our tests of HSE06 on 19 crystals without moments, the electronic permittivity was typically 2% from the measured one, and at worst 35% too low."}, "notes": ["The indices and the reflectance, at normal incidence, hold well below the gap and above the vibrations, and the polarisability is by Clausius and Mossotti's relation. A single permittivity is a mean over directions, and the single index and the reflectance follow from the mean electronic permittivity. The principal indices are listed lowest first, and the birefringence is their spread.", "Tensors have x along a and y in the plane of a and b, and a Born tensor is that of the atom at its site's listed position, with a row for each direction of the field. An element's sites are numbered in the structure's order.", "The structure's stability wasn't tested in HSE06.", "The remaining notes are on the crystal's structure and ground state.", "The gap in r²SCAN is typically 20 to 30% too narrow, by our tests."], "caution": "Some of these results are doubtful; see the notes after them.", "values": {"electronic_permittivity": 5.27, "refractive_index": 2.3, "principal_refractive_indices": [2.225, 2.329, 2.332], "birefringence": 0.108, "reflectance_below_the_gap": 0.155, "electronic_polarisability_Å3_per_formula_unit": 16.4, "electronic_permittivity_tensor": [[4.95, 0, 0], [0, 5.44, 0], [0, 0, 5.42]], "born_charges_e": [{"site": "La1", "mean": 4.18, "tensor": [[3.66, 0, -0.13], [0, 4.6, 0], [0.03, 0, 4.29]]}, {"site": "La2", "mean": 4.02, "tensor": [[4.01, 0, -0.17], [0, 4.16, 0], [-0.37, 0, 3.9]]}, {"site": "O", "mean": -3.02, "tensor": [[-3.18, 0, 0.13], [0, -3.17, 0], [0.12, 0, -2.71]]}, {"site": "S1", "mean": -2.63, "tensor": [[-2.38, 0, 0.28], [0, -2.8, 0], [0.24, 0, -2.71]]}, {"site": "S2", "mean": -2.56, "tensor": [[-2.1, 0, 0.26], [0, -2.79, 0], [0.38, 0, -2.78]]}]}, "structure": {"cell": {"a": 15.997, "b": 4.084, "c": 7.143}, "sites": [["La", "4c", 0.039, 0.25, 0.2082], ["La", "4c", 0.1727, 0.25, 0.7582], ["O", "4c", 0.0329, 0.25, 0.8665], ["S", "4c", 0.3261, 0.25, 0.5415], ["S", "4c", 0.3936, 0.25, 0.0137]], "relaxed_in": "r²SCAN", "starting_structure": "a calculated one from the Materials Project"}, "ground_state": {"method": "r²SCAN", "program": "dft", "energy_above_hull_meV_per_atom": 8, "magnetic_order": "none"}, "notes_on_the_results": {"notes": ["Those differ slightly, which adds to the error of any difference between the runs, and can by itself fail a check.", "The field's k-mesh was a little too coarse. So HSE06's response is corrected by two thirds of the change that r²SCAN shows from that mesh to a converged one, since HSE06's electronic permittivity changed by about that share in our tests. Uncorrected, the mean electronic permittivity is 5.21.", "The remaining notes are on the crystal's structure and ground state.", "The crystal lies 8 meV per atom above another structure of this formula, one from the Materials Project in space group P2_1/c."]}, "run_times": {"this_property": ["HSE06 single point (20 atoms, 12 k-points): 22 s on 16 vCPUs (Intel Xeon).", "HSE06 DFPT permittivity and Born charges with their ground state (20 atoms, 12 k-points): 10 min on 32 vCPUs (Intel Xeon).", "r²SCAN DFPT permittivity and Born charges with their ground state (20 atoms, 12 k-points): 97 s on 16 vCPUs (Intel Xeon).", "r²SCAN DFPT permittivity and Born charges with their ground state (20 atoms, 36 k-points, further k-points of its own for the field's response): 28 s on 16 vCPUs (AMD EPYC).", "Together these used 6.0 vCPU-hours."]}}